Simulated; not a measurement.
{"reaction": "[Ge(OH)₅]⁻ + C₉H₇NO ⇌ [Ge(C₉H₆NO)(OH)₄]⁻ + H₂O", "what": "Exchange of hydroxide, oxide or water for C₉H₇NO, to give Ge(IV) with 1 × 8-hydroxyquinolinate, at a net charge of −1", "ligand": {"name": "8-hydroxyquinolinate", "as_a_neutral_molecule": "C₉H₇NO", "SMILES_without_its_movable_protons,_and_with_its_donors_numbered": "[O-:1]c1cccc2ccc[n:2]c12"}, "about": "An equilibrium in water at 25 °C and infinite dilution, of the sort that decides what wet etches, cleans and polishes dissolve and keep in solution. A complex here has one central atom, and is given in its lowest form found, with whatever number of bound waters that has. Ions and ligands are crossed to fill series, so many of these species would really precipitate, polymerise or react further, or form too slowly to be seen, and none of that is considered.", "series": ["Exchange of hydroxide, oxide or water for C₉H₇NO, to give M(IV) with 1 × 8-hydroxyquinolinate, at a net charge of −1", "Exchange of hydroxide, oxide or water for L, with a charge of 0, to give Ge(IV) with 1 × L, at a net charge of −1", "Exchange of hydroxide, oxide or water for C₉H₇NO, to give Ge(IV) with n × 8-hydroxyquinolinate, at a net charge of −1", "Exchange of hydroxide, oxide or water for C₉H₇NO, to give Ge(IV) with 1 × 8-hydroxyquinolinate, at a net charge of q"], "method": {"solvent": "There are two models of the water, both inside a continuum. The fuller one gives each solute 12 explicit outer waters, beyond any that are bound to its centre. The other has no outer waters. The continuum has no hydrogen bonds, and hydrates small or highly charged ions too weakly, so without outer waters a reaction that neutralises charge is often too favourable by many powers of ten.", "structures": "The learned potential OrbMol-v2, with a cheap continuum and corrections from DFT, searched the number of bound waters, the donors, the protons' places, the shape and the conformation. The lowest forms were then relaxed in B3LYP-D4 by PySCF, in C-PCM water with SMD's radii, with def2-SVP on H to F, def2-TZVP on heavier atoms (less the main groups' f functions), and diffuse functions on N, chalcogens and halogens. They were ranked by their free energy in ωB97M-V, the main method, less 8 kJ/mol for each bound water, which is our estimate of its gain from outer waters. The lowest was given outer waters, as were any close second and any likely form with one or two more bound waters, which may last only among outer ones. The lowest of those was then taken, by that method and the potential's vibrations, or by DFT's own where those were in doubt. It's used in every method. The model with no outer waters uses the form from which that cluster was begun, which needn't be its own lowest. Except under its clusters, a species is described below as it is with no outer waters.", "outer_waters": "The learned potential searched about 250 arrangements of the outer waters on that form, and B3LYP-D4 relaxed the whole of the likeliest cluster in which the solute keeps its protons and ligands. Its vibrations are from one-sided differences of DFT's forces, less the potential's estimate of their anharmonic error. A solute X has the chemical potential of X(H₂O)₁₂, less that of (H₂O)₁₂ at a twelfth of the liquid's concentration. One minimum so stands for the liquid's many arrangements. Bound waters may come off as it relaxes, which leaves more than 12 outer ones, and those further ones are subtracted at water's own chemical potential. The solute's conformation isn't searched again among the waters, so it may keep an inner hydrogen bond that they would really open. A free ligand, or an ion with only water's ligands, usually has the mean of two or three independent searches. Any CCSD(T) value with outer waters is ωB97M-V's, plus what CCSD(T) changes in the reaction without them, in which each proton is for this counted as H₃O⁺ less H₂O. There is none if a species has another form among the waters.", "free_energies": "All methods share the terms for nuclear motion: a rigid rotor with B3LYP-D4's unscaled harmonic vibrations, from differences of its forces, with Grimme's free-rotor entropy for modes under about 100 cm⁻¹. Small imaginary wavenumbers, which waters' nearly free turns often give, count as real. The terms include the spin's multiplicity and the symmetry number, which for a complex and its clusters is that of its donors on the nearest ideal polyhedron, halved if it's chiral and its ligand isn't. A linear complex has the whole molecule's, if that is larger. Other forms, conformers and orbital degeneracy aren't counted. Solutes are at 1 mol/L, and water is the pure liquid.", "energies": "Final energies are single points by PySCF, in the def2-TZVPD basis with density fitting, in SMD's continuum of water at 25 °C, with SMD18's radii for Br and I and at least 2 Å for each metal. Elements past Kr have def2's scalar-relativistic core potentials, and there is no other relativity, no spin–orbit coupling and no counterpoise correction. The second continuum is C-PCM, with 1.2 times the van der Waals radii (1.32 Å for H, and at least 2.4 Å for metals) and no surface tensions. The values in a vacuum are on the same structures. There most ions with two or more negative charges don't bind their last electrons, which only the basis holds in.", "water": "With outer waters, a water molecule's chemical potential is the step from (H₂O)₁₂ to (H₂O)₁₃, by the means of about 16 searches of each. Without them, it's that of one molecule in the continuum, at 55.34 mol/L.", "properties": "Charges, spins and Wiberg's bond orders are of ωB97M-V's orbitals in SMD, in intrinsic atomic orbitals that are built on the free atoms' Hartree–Fock orbitals. The frontier levels are that calculation's too, where the lowest empty one is often a diffuse state, and the dipole is about the centre of mass.", "tests": "Of 464 species that were searched again with twice the starts, 13 came out over 14 kJ/mol lower with outer waters, which is 2.5 powers of ten in a constant, and 13 as much higher. The largest fall was 25 kJ/mol. Of 925 searches of outer waters on ions that had several, 1 ended over 25 kJ/mol above their middle one, or the lower of two. Such a stray is left out, but wouldn't be noticed in a complex with a ligand, which nearly always has only one. In 189 reactions with no outer waters, ωB97M-V/def2-QZVPPD was 2.9 kJ/mol from the main method on average (4.2% of their free energies' mean size). In 189 reactions with no outer waters, ωB97M-V by Psi4 was 0.9 kJ/mol from the main method on average (1.3% of their free energies' mean size).", "runs": "The runs below include those on rival forms, whose warnings needn't apply to the forms that are used."}, "results": [{"model": "with 12 outer waters", "equation": "[Ge(OH)₅]⁻ + C₉H₇NO ⇌ [Ge(C₉H₆NO)(OH)₄]⁻ + H₂O", "known_error": "We found too few measured constants of this sort to check it. As a rough guide, this is the check of our binding constants. Against 553 binding constants that were measured, or follow from measured constants, ωB97M-V's values with 12 outer waters were 2.5 powers of ten off on average (50% of their mean size), with a mean error of +1.8.", "scatter": "Independent searches of one solute's outer waters scatter by about 6 kJ/mol, which here is a standard deviation of about 1.3 in the value.", "log₁₀ K of exchange": {"ωB97M-V": 6.8, "PBE0-D3(BJ)": 6.8, "r²SCAN-D4": 7.5}, "agreement": "The 3 methods agree in sign, and span 0.7, or 10% of ωB97M-V's value. They share the structures and the model of the water, whose errors aren't in that spread."}, {"model": "with no outer waters", "equation": "[Ge(OH)₅]⁻ + C₉H₇NO ⇌ [Ge(C₉H₆NO)(OH)₄]⁻ + H₂O", "known_error": "We found too few measured constants of this sort to check it. As a rough guide, this is the check of our binding constants. Against 553 binding constants that were measured, or follow from measured constants, ωB97M-V's values with no outer waters were 9.3 powers of ten off on average (185% of their mean size), with a mean error of +9.3.", "log₁₀ K of exchange": {"ωB97M-V": 2.7, "PBE0-D3(BJ)": 2.6, "r²SCAN-D4": 3.6, "LC-ωPBE-D3(BJ)": 2.9}, "agreement": "The 4 methods agree in sign, and span 1.0, or 37% of ωB97M-V's value. They share the structures and the model of the water, whose errors aren't in that spread.", "in_another_continuum": {"ωB97M-V in C-PCM": 2.5}}], "free_energy's_parts_kJ_per_mol": {"ωB97M-V energy in a vacuum": -12.6, "ωB97M-V SMD solvation": -17.6, "B3LYP-D4 nuclear motion, with spin and symmetry": 14.8, "total with no outer waters": -15.5, "ωB97M-V change to the model with outer waters": -23.4, "total with 12 outer waters": -38.9}, "species": [{"species": "[Ge(OH)₅]⁻", "spin": "singlet", "coordination_number": 5, "shape": "trigonal bipyramidal", "bonds_to_the_centre": [{"donor": "OH", "B3LYP-D4_lengths_Å": [1.829, 1.829, 1.833, 1.875, 1.911], "ωB97M-V_bond_orders": [0.68, 0.67, 0.67, 0.6, 0.57]}], "ωB97M-V_charges_e": {"Ge": 1.7, "OH, on average": -0.54}, "most_positive_proton": {"on": "O", "ωB97M-V_charge_e": 0.395, "B3LYP-D4_bond_length_Å": 0.97}, "ωB97M-V_levels_eV": {"highest filled": -10.426, "lowest empty": 0.683}, "ωB97M-V_dipole_D": 5.75, "ωB97M-V_SMD_solvation_energy_kJ_per_mol": -310.9, "B3LYP-D4_zero_point_energy_kJ_per_mol": 178.2, "B3LYP-D4_symmetric_stretch_of_the_bonds_to_the_centre_cm⁻¹": 607, "symmetry_number": 6, "searched": {"relaxations by the learned potential": 264, "constitutions ranked by DFT": 7, "forms that DFT began to relax": 7}, "other_forms": [{"form": "[GeO(OH)₃]⁻", "spin": "singlet", "shape": "tetrahedral", "donors": {"OH": 3, "O": 1}, "free_energy_above_it_with_no_outer_waters_kJ_per_mol": {"ωB97M-V": 12.7, "PBE0-D3(BJ)": 8.2, "r²SCAN-D4": 15.8, "LC-ωPBE-D3(BJ)": 8.3}}], "its_clusters_with_outer_waters": [{"hydrogen_bonds_given_to_the_outer_waters": 5, "hydrogen_bonds_taken_from_them": 7, "ωB97M-V_charge_on_them_e": -0.33, "B3LYP-D4_bonds_to_the_centre_Å": {"OH": [1.814, 1.826, 1.83, 1.887, 1.918]}, "ωB97M-V_chemical_potential_less_that_with_no_outer_waters_kJ_per_mol": -2.9}, {"hydrogen_bonds_given_to_the_outer_waters": 3, "hydrogen_bonds_taken_from_them": 6, "ωB97M-V_charge_on_them_e": -0.33, "B3LYP-D4_bonds_to_the_centre_Å": {"OH": [1.812, 1.829, 1.837, 1.879, 1.902]}, "ωB97M-V_chemical_potential_less_that_with_no_outer_waters_kJ_per_mol": -7.5}, {"hydrogen_bonds_given_to_the_outer_waters": 5, "hydrogen_bonds_taken_from_them": 6, "ωB97M-V_charge_on_them_e": -0.28, "B3LYP-D4_bonds_to_the_centre_Å": {"OH": [1.824, 1.827, 1.827, 1.871, 1.932]}, "ωB97M-V_chemical_potential_less_that_with_no_outer_waters_kJ_per_mol": 8.0}]}, {"species": "C₉H₇NO", "spin": "singlet", "the_ligands'_movable_protons_are_on": {"phenolic O": 1}, "most_positive_proton": {"on": "O", "ωB97M-V_charge_e": 0.407, "B3LYP-D4_bond_length_Å": 0.98}, "ωB97M-V_most_negative_donor's_charge_e": -0.56, "ωB97M-V_levels_eV": {"highest filled": -8.234, "lowest empty": 0.318}, "ωB97M-V_dipole_D": 4.21, "ωB97M-V_SMD_solvation_energy_kJ_per_mol": -22.0, "B3LYP-D4_zero_point_energy_kJ_per_mol": 367.7, "symmetry_number": 1, "searched": {"relaxations by the learned potential": 132, "constitutions ranked by DFT": 2, "forms that DFT began to relax": 4}, "its_clusters_with_outer_waters": [{"hydrogen_bonds_given_to_the_outer_waters": 1, "hydrogen_bonds_taken_from_them": 3, "ωB97M-V_charge_on_them_e": -0.1, "ωB97M-V_chemical_potential_less_that_with_no_outer_waters_kJ_per_mol": 27.9}, {"hydrogen_bonds_given_to_the_outer_waters": 1, "hydrogen_bonds_taken_from_them": 4, "ωB97M-V_charge_on_them_e": -0.1, "ωB97M-V_chemical_potential_less_that_with_no_outer_waters_kJ_per_mol": 25.1}, {"hydrogen_bonds_given_to_the_outer_waters": 1, "hydrogen_bonds_taken_from_them": 3, "ωB97M-V_charge_on_them_e": -0.1, "ωB97M-V_chemical_potential_less_that_with_no_outer_waters_kJ_per_mol": 20.0}]}, {"species": "[Ge(C₉H₆NO)(OH)₄]⁻", "spin": "singlet", "coordination_number": 6, "shape": "octahedral", "opposite_each_other": ["OH and OH", "OH and phenolic O of C₉H₆NO", "OH and ring N of C₉H₆NO"], "bonds_to_the_centre": [{"donor": "phenolic O of C₉H₆NO", "B3LYP-D4_lengths_Å": [1.998], "ωB97M-V_bond_orders": [0.44]}, {"donor": "ring N of C₉H₆NO", "B3LYP-D4_lengths_Å": [2.141], "ωB97M-V_bond_orders": [0.36]}, {"donor": "OH", "B3LYP-D4_lengths_Å": [1.86, 1.872, 1.876, 1.893], "ωB97M-V_bond_orders": [0.61, 0.61, 0.6, 0.58]}], "ωB97M-V_charges_e": {"Ge": 1.64, "C₉H₆NO": -0.39, "OH, on average": -0.56}, "most_positive_proton": {"on": "O", "ωB97M-V_charge_e": 0.384, "B3LYP-D4_bond_length_Å": 0.967}, "ωB97M-V_levels_eV": {"highest filled": -7.886, "lowest empty": 0.174}, "ωB97M-V_dipole_D": 16.29, "ωB97M-V_SMD_solvation_energy_kJ_per_mol": -319.8, "B3LYP-D4_zero_point_energy_kJ_per_mol": 483.1, "symmetry_number": 1, "searched": {"relaxations by the learned potential": 176, "constitutions ranked by DFT": 15, "forms that DFT began to relax": 9}, "B3LYP-D4_harmonic_wavenumbers_cm⁻¹": "54 80 131 151 167 169 204 211 217 236 245 251 262 268 286 295 305 311 409 470 474 484 512 518 545 555 579 590 619 631 659 759 773 811 817 848 865 873 880 903 909 928 982 1010 1028 1057 1074 1121 1142 1182 1245 1246 1315 1367 1411 1445 1448 1497 1543 1631 1639 1662 3180 3194 3196 3202 3214 3223 3807 3809 3818 3819", "B3LYP-D4_atoms_Å": "Ge 0.000 0.000 0.000; O -0.959 1.390 1.067; C -0.286 2.500 1.325; C -0.785 3.577 2.051; C 0.016 4.723 2.275; C 1.309 4.826 1.793; C 1.857 3.749 1.047; C 3.166 3.721 0.497; C 3.592 2.614 -0.212; C 2.718 1.518 -0.384; N 1.496 1.527 0.120; C 1.051 2.599 0.821; H -1.802 3.530 2.447; H -0.410 5.549 2.851; H 1.915 5.716 1.975; H 3.826 4.579 0.642; H 4.593 2.569 -0.644; H 3.017 0.627 -0.938; O 0.730 -0.717 1.592; O -1.522 -1.087 0.071; O 1.115 -1.084 -1.020; O -0.586 0.802 -1.591; H 0.328 -0.276 2.355; H -1.460 -1.642 0.862; H 1.644 -1.639 -0.429; H -1.280 1.442 -1.382", "its_clusters_with_outer_waters": [{"hydrogen_bonds_given_to_the_outer_waters": 4, "hydrogen_bonds_taken_from_them": 6, "ωB97M-V_charge_on_them_e": -0.36, "B3LYP-D4_bonds_to_the_centre_Å": {"phenolic O of C₉H₆NO": [2.0], "ring N of C₉H₆NO": [2.096], "OH": [1.857, 1.873, 1.877, 1.904]}, "ωB97M-V_chemical_potential_less_that_with_no_outer_waters_kJ_per_mol": -8.9}], "the_first_cluster's_B3LYP-D4_atoms_Å": "Ge 0.000 0.000 0.000; O -1.172 1.284 0.989; C -0.681 2.508 1.128; C -1.328 3.552 1.781; C -0.713 4.824 1.872; C 0.533 5.083 1.327; C 1.224 4.043 0.652; C 2.504 4.170 0.051; C 3.081 3.086 -0.581; C 2.390 1.855 -0.624; N 1.197 1.719 -0.069; C 0.605 2.766 0.560; H -2.312 3.381 2.222; H -1.248 5.623 2.392; H 0.994 6.069 1.407; H 3.022 5.131 0.095; H 4.064 3.160 -1.049; H 2.810 0.976 -1.113; O 0.896 -0.355 1.643; O -1.242 -1.368 0.307; O 1.207 -0.984 -1.011; O -0.815 0.552 -1.598; H 0.265 -0.732 2.277; H -1.475 -1.392 1.259; H 1.887 -1.388 -0.440; H -1.592 1.120 -1.414; O -1.746 -1.486 3.078; H -2.081 -2.407 2.990; H -2.510 -0.889 2.913; O -0.566 -3.971 0.485; H -0.671 -4.381 -0.408; H -0.718 -2.999 0.341; O 3.021 -1.921 1.114; H 2.271 -1.359 1.445; H 2.699 -2.845 1.221; O -0.672 -4.913 -2.085; H -1.577 -4.945 -2.429; H -0.281 -4.078 -2.462; O 1.945 -4.493 1.382; H 2.336 -5.112 0.746; H 1.029 -4.320 1.039; O -4.754 0.060 -0.234; H -4.322 -0.739 -0.648; H -5.701 -0.015 -0.422; O 0.403 -2.613 -3.016; H -0.382 -2.119 -3.341; H 0.721 -2.054 -2.256; O -2.347 -4.172 2.557; H -1.759 -4.203 1.761; H -3.240 -4.332 2.217; O -1.847 -1.039 -3.422; H -1.438 -0.401 -2.758; H -2.073 -0.509 -4.200; O -3.486 0.528 2.231; H -2.660 0.869 1.810; H -4.049 0.303 1.458; O -3.337 -1.989 -1.241; H -2.559 -1.787 -0.651; H -3.011 -1.722 -2.126; O -3.211 2.084 -1.322; H -3.533 2.264 -2.217; H -3.831 1.404 -0.965"}], "run_times": ["a search by a learned potential (OrbMol-v2, with a cheap continuum), with single points by B3LYP-D4 in C-PCM water in PySCF, 3 runs (3 to 18 atoms): 18 to 167 s each on 8 vCPUs (AMD EPYC, Intel Xeon).", "relaxation of the likeliest forms by B3LYP-D4 in C-PCM water, in PySCF, 2 runs (3 to 11 atoms): 17 to 216 s each on 4 vCPUs (AMD EPYC).", "a search by a learned potential (OrbMol-v2, with a cheap continuum), with single points and forces by B3LYP-D4 in C-PCM water in PySCF, 2 runs (14 to 29 atoms): 85 to 1,493 s each on 8 vCPUs (AMD EPYC, Intel Xeon).", "relaxation of the likeliest forms by B3LYP-D4 in C-PCM water, in PySCF, 2 runs (14 to 18 atoms): 85 to 138 s each on 8 vCPUs (AMD EPYC, Intel Xeon).", "vibrations by B3LYP-D4 in C-PCM water, in PySCF, 3 runs (3 to 11 atoms): 5 to 200 s each on 4 vCPUs (AMD EPYC).", "def2-TZVPD single points in PySCF, in four functionals in SMD water, and in ωB97M-V also in C-PCM and a vacuum, 7 runs (3 to 18 atoms): 11 to 536 s each on 4 vCPUs (AMD EPYC, Intel Xeon).", "a search for forms with more bound waters by a learned potential (OrbMol-v2, with a cheap continuum), with single points by B3LYP-D4 in C-PCM water in PySCF (14 atoms): 29 s on 8 vCPUs (AMD EPYC).", "a search of outer waters by a learned potential (OrbMol-v2, with a cheap continuum), 7 runs (47 to 62 atoms): 656 to 1,609 s each on 32 vCPUs (AMD EPYC, Intel Xeon).", "relaxation with outer waters by B3LYP-D4 in C-PCM water, in PySCF, 6 runs (47 to 54 atoms): 436 to 909 s each on 16 vCPUs (AMD EPYC).", "vibrations with outer waters by B3LYP-D4 in C-PCM water, in PySCF, 16 runs (47 to 62 atoms): 1,013 to 5,710 s each on 32 vCPUs (AMD EPYC, Intel Xeon).", "def2-TZVPD single points in PySCF, in three functionals in SMD water, 3 runs (47 atoms): 666 to 766 s each on 16 vCPUs (AMD EPYC).", "vibrations by B3LYP-D4 in C-PCM water, in PySCF, 2 runs (18 to 26 atoms): 266 to 1,399 s each on 16 vCPUs (AMD EPYC, Intel Xeon).", "def2-TZVPD single points in PySCF, in three functionals in SMD water, 4 runs (54 to 62 atoms): 693 to 1,996 s each on 32 vCPUs (AMD EPYC).", "relaxation of the likeliest forms by B3LYP-D4 in C-PCM water, in PySCF (29 atoms): 754 s on 16 vCPUs (AMD EPYC).", "def2-TZVPD single points in PySCF, in four functionals in SMD water, and in ωB97M-V also in C-PCM and a vacuum, 2 runs (26 atoms): 831 to 1,336 s each on 8 vCPUs (AMD EPYC, Intel Xeon).", "relaxation with outer waters by B3LYP-D4 in C-PCM water, in PySCF (62 atoms): 717 s on 32 vCPUs (AMD EPYC)."]}